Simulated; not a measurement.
{"property": "formation energy and charge levels of a defect in a 2D semiconductor or insulator", "host": "monolayer HfSe₂ (1T)", "formula": "HfSe2", "defect": "Br on a site of Se", "symbol": "Br_Se", "series": ["Atoms on a site of Se, in monolayer HfSe₂, with what is put in changing", "Monolayers with Br on the site of an anion, with the host changing"], "method": "Plane-wave PAW DFT in our DFT code, on a free-standing monolayer that repeats only in its plane, with no symmetry and no vibrations. r²SCAN+rVV10 made 45 rough relaxations in a cell of 36 sites at one k-point, from different sites, remade bonds, random moves and net spins, and from the lowest neutral shapes among 120 relaxations in the learned potential PET-MAD and in another. r²SCAN+rVV10 relaxed the lowest few at each charge in the main cell of 108 sites at Γ, and HSE06, which has no dispersion here, relaxed the lowest few of those, and each charge's shape at the next. r²SCAN+rVV10 also tried HSE06's lowest. rev-vdW-DF2 relaxed only r²SCAN+rVV10's lowest, or failing that HSE06's. Each of these three functionals has its own lattice, which is held. Forces were brought under 0.025 eV/Å. The charges from −2 to +2 were tried. The screened hybrid is a single point on HSE06's structure. It is r²SCAN with a share of exact exchange that follows the sheet's calculated screening, from 8% at short range to 100% at long range. Spin–orbit coupling is only in the values that name it, which are single points with any moment along the normal. Each listed charge's lowest state in the main cell was tested by our DFT code's search for lower electronic states. A charged cell is corrected to a lone defect by our own form of the dielectric-slab correction (after Komsa and others, Phys. Rev. X 4, 031044), with r²SCAN+rVV10's static polarisabilities and the far atoms' potentials.", "lab_check_and_known_error": "This kind missed its lab check for levels, sites and ionisation energies, and passed it for the type of doping. The levels were measured by tunnelling in Mo and W dichalcogenides on substrates, while these sheets are free, and are themselves uncertain by 0.1 to 0.35 eV. With spin–orbit shifts added, HSE06's one-electron levels missed 21 measured depths by 0.30 eV on average (14% of the gap, against a mark of 10%), mostly by being shallower, and ordered 87% of clearly different pairs rightly. Its charge transition levels missed 12 by 0.29 eV (15%), the screened hybrid's by 0.27 (14%), and both ordered only 55% rightly. HSE06 had the measured type of doping in 24 of 26 cases, and the site, shape or spin in 10 of 14, some of them measured on thicker crystals, and two hosts' ionisation energies missed by 3% on average. Before doubtful measurements were set aside those were 25 of 29, 10 of 15 and, for three hosts, 6%. No formation energy was checked against a measurement. In r²SCAN+rVV10, and mostly in Mo and W dichalcogenides, a cell about twice as large moved formation energies and levels by 0.02 eV on average (under 1% of the mean energy or gap), though a shallow carrier's can move by 0.2. In that functional VASP repeated 49 formation energies to 0.02 eV on average (0.7% of their mean size), and 99 levels to under 0.01 eV (0.3% of the gap). In 59 cases from across this kind, a search with three times the starts found an HSE06 state that was over 0.1 eV lower (4% of a typical gap) at 10 of 195 charges, by up to 0.85 eV, though at none in a Mo or W dichalcogenide.", "definitions": "A defect counts as named while its guests stay near their sites and no other atom leaves its own by most of a bond. Other defects of the same atoms, such as swaps, weren't searched in full. Charge transition levels are thermodynamic, between the lowest shapes and spins found at each charge, and include the weakly screened energy of charging a sheet in vacuum. Of the band gaps, only the screened hybrid's and G₀W₀'s have that energy too, so a level just beyond another method's edge (a negative depth) can be inside a free sheet's gap. The screened hybrid's depths can be a few tenths of an eV too large, as its gap is mostly wider than G₀W₀'s and lacks spin–orbit coupling. A substrate or a dielectric would narrow the gap, and make donors and acceptors shallower. A carrier spreads over the cell if its mean weight on the outer half of the atoms is over 60% of that on all. A charge that is only such a carrier isn't counted, and a method that doesn't hold a charge has no value for its levels. A defect that is positive at mid-gap acts as a donor, and one that is negative as an acceptor, while a neutral one may still be a deep trap. There two charges are given where a level lies within 0.1 eV, and a neutral defect's spread carrier counts as given up. The screening length is 2π times the in-plane polarisability. One-electron levels are Kohn–Sham eigenvalues above that method's valence band, aligned by the far atoms with no charge correction. They're among the ten bands on either side of the last filled one, less those that spread over the cell. Without spin or spin–orbit coupling each holds two electrons. HSE06's solid reservoirs have r²SCAN+rVV10's cells, which are scaled to its own minimum unless they hold layers, chains or molecules. In a limit that is rich in one of the host's elements, the monolayer sets the other's, and no further compound is considered. A method in which the monolayer is unstable against its elements has no such limits. Heights count from the bent sheet, and nearest atoms are in Å from the defect's middle, with z along the normal. Moments are Hirshfeld's. A small v is a vacancy.", "notes": ["At the charge +2, r²SCAN+rVV10 didn't hold a further hole at the defect.", "At the charge -1, r²SCAN+rVV10 didn't hold a further electron at the defect.", "At the charge -2, r²SCAN+rVV10 didn't hold a further electron at the defect."], "host_values": {"lattice_constants_Å": {"HSE06": [3.771], "r²SCAN+rVV10": [3.755], "rev-vdW-DF2": [3.75]}, "bonds_in_HSE06_Å": {"Hf–Se": [2.68]}, "band_gap_eV": {"HSE06": 1.36, "screened hybrid": 2.06, "r²SCAN+rVV10": 0.95, "rev-vdW-DF2": 0.57, "r²SCAN+rVV10 with spin–orbit coupling": 0.78, "G₀W₀ from r²SCAN, on HSE06's structure": 2.03}, "valence_band_from_the_vacuum_eV": {"HSE06": -6.14, "screened hybrid": -6.49, "r²SCAN+rVV10": -5.9, "rev-vdW-DF2": -5.69, "r²SCAN+rVV10 with spin–orbit coupling": -5.71}, "static_screening_length_in_r²SCAN+rVV10_Å": 133.8, "formation_energy_eV_per_formula_unit": {"HSE06": -4.65, "r²SCAN+rVV10": -4.4, "rev-vdW-DF2": -3.82}}, "formation_energy_when_neutral_eV": {"caution": "Some of these results are doubtful; see the notes after them.", "from solid Br (Cmce) and solid Se (P3_121)": {"HSE06": 0.28, "r²SCAN+rVV10": 0.13, "rev-vdW-DF2": -0.07}, "on the two limits": "They are lower bounds, since a guest's own compounds with the host's elements may form first, which can raise them by several eV.", "Hf-rich, with Br from solid Br (Cmce)": {"HSE06": -2.05, "r²SCAN+rVV10": -2.08, "rev-vdW-DF2": -1.98}, "Se-rich, with Br from solid Br (Cmce)": {"HSE06": 0.28, "r²SCAN+rVV10": 0.13, "rev-vdW-DF2": -0.07}, "notes_on_the_results": {"caution": ["A carrier spreads over the cell, so this value depends on the cell's size. In r²SCAN+rVV10 it moves by +0.11 eV from Γ to the zone's boundary."]}}, "charge_with_the_Fermi_level_at_mid_gap": {"HSE06": "+1", "screened hybrid": "+1", "r²SCAN+rVV10": "+1", "rev-vdW-DF2": "+1"}, "charges_stable_within_the_gap": {"HSE06": [1, 0], "screened hybrid": [1, 0]}, "charge_transition_levels": [{"transition": "(+1/0)", "caution": "Some of these results are doubtful; see the notes after them.", "from_the_vacuum_eV": {"HSE06": -5.01, "screened hybrid": -5.01, "r²SCAN+rVV10": -5.14, "rev-vdW-DF2": -5.32, "r²SCAN+rVV10 with spin–orbit coupling": -5.13}, "above_the_valence_band_eV": {"HSE06": 1.13, "screened hybrid": 1.49, "r²SCAN+rVV10": 0.76, "rev-vdW-DF2": 0.38, "r²SCAN+rVV10 with spin–orbit coupling": 0.59}, "below_the_conduction_band_eV": {"HSE06": 0.23, "screened hybrid": 0.57, "r²SCAN+rVV10": 0.2, "rev-vdW-DF2": 0.19, "r²SCAN+rVV10 with spin–orbit coupling": 0.2}, "notes_on_the_results": {"caution": ["A carrier spreads over the cell, so this is a shallow, band-like level whose depth is mostly set by the cell's size, above all in the screened hybrid. In r²SCAN+rVV10 it moves by +0.07 eV from Γ to the zone's boundary."]}}], "agreement_of_the_methods": "HSE06, r²SCAN+rVV10 and rev-vdW-DF2 disagree on the sign of the formation energy from the elements, and span 0.35 eV, or 125% of the largest. HSE06, screened hybrid, r²SCAN+rVV10 and rev-vdW-DF2 agree on its charge at mid-gap. From the vacuum, the 4 functionals' (+1/0) levels span 0.31 eV, or 23% of HSE06's gap.", "states": [{"charge": 1, "method": "HSE06", "net_spin_μB": 0, "structure": "One Br lies on a site of Se, with 3 Hf at 2.86 Å.", "Bader_charges_e": ["Br -0.68"], "one_electron_levels_in_the_gap_eV": {"HSE06": [], "r²SCAN+rVV10 with spin–orbit coupling": []}, "charge_correction_eV": 0.44, "nearest_atoms": ["Br 0.00 0.00 1.52", "Hf 0.00 -2.32 -0.14", "Hf 2.01 1.16 -0.14", "Hf -2.01 1.16 -0.14", "Se 1.86 -3.25 1.50", "Se -1.86 -3.25 1.50", "Se -1.88 3.23 1.50", "Se 3.74 0.01 1.50", "Se 1.88 3.23 1.50", "Se -3.74 0.01 1.50", "Se 1.87 -1.08 -1.59", "Se 0.00 2.16 -1.59", "Se -1.87 -1.08 -1.59"]}, {"charge": 0, "method": "HSE06", "net_spin_μB": 1, "structure": "One Br lies on a site of Se, with 3 Hf at 2.86 Å.", "Bader_charges_e": ["Br -0.68"], "electrons_spread_over_the_cell": 1, "one_electron_levels_in_the_gap_eV": {"HSE06": [], "r²SCAN+rVV10 with spin–orbit coupling": []}, "nearest_atoms": ["Br 0.00 0.00 1.53", "Hf 0.00 -2.32 -0.14", "Hf 2.01 1.17 -0.13", "Hf -2.01 1.17 -0.13", "Se 1.86 -3.25 1.51", "Se -1.86 -3.25 1.50", "Se -1.89 3.24 1.51", "Se 3.75 0.02 1.51", "Se 1.88 3.24 1.51", "Se -3.75 0.02 1.51", "Se 0.00 2.16 -1.58", "Se 1.87 -1.08 -1.58", "Se -1.87 -1.07 -1.58"]}], "run_times": ["r²SCAN+rVV10 single point in our DFT code (36 atoms): 17 s on 4 vCPUs (AMD EPYC).", "r²SCAN+rVV10 rough relaxations of the search, up to eight in turn, in our DFT code, 12 runs (36 atoms): 55 to 2,669 s each on 4 vCPUs (AMD EPYC, Intel Xeon).", "relaxations with a learned potential, and not DFT (36 atoms): 9 s on one shared H100.", "relaxations with the learned potential PET-MAD, and not DFT (36 atoms): 64 s on 16 vCPUs (AMD EPYC).", "r²SCAN+rVV10 single point in our DFT code, 4 runs (108 atoms): 53 to 321 s each on 16 vCPUs (AMD EPYC, Intel Xeon).", "r²SCAN+rVV10 relaxation in our DFT code, 5 runs (108 atoms): 104 to 919 s each on 16 vCPUs (AMD EPYC, Intel Xeon).", "HSE06 single point in our DFT code (108 atoms): 14 s on one H200.", "HSE06 relaxation in our DFT code, 2 runs (108 atoms): 18 to 19 s each on one H100.", "HSE06 search for a lower electronic state in our DFT code, 2 runs (108 atoms): 58 to 62 s each on one H100.", "r²SCAN+rVV10 search for a lower electronic state in our DFT code, 2 runs (108 atoms): 477 to 675 s each on 16 vCPUs (AMD EPYC, Intel Xeon).", "screened hybrid single point in our DFT code (108 atoms): 35 s on one H200.", "screened hybrid single point with a search for a lower electronic state in our DFT code, 2 runs (108 atoms): 57 to 207 s each on one H100.", "rev-vdW-DF2 single point in our DFT code (108 atoms): 38 s on 16 vCPUs (AMD EPYC).", "rev-vdW-DF2 relaxation with a search for a lower electronic state in our DFT code, 2 runs (108 atoms): 98 to 505 s each on 16 vCPUs (AMD EPYC, Intel Xeon).", "r²SCAN+rVV10 spin–orbit single point in our DFT code (108 atoms): 21 s on one H100.", "r²SCAN+rVV10 spin–orbit single point with a search for a lower electronic state in our DFT code, 2 runs (108 atoms): 27 to 83 s each on one H100."]}